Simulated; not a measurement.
{"formula": "HgCdSe2", "space_group": "I-42d", "property": "a calculation that gave no result", "of": {"calculation": "the electrons' response", "settings": {"functional": "hse06"}}, "method": {"name": "the electrons' response in HSE06, for the crystal as relaxed in r²SCAN+rVV10", "program": "dft"}, "notes": ["The remaining notes are on the crystal's structure and ground state.", "The ground state's two gaps alone don't show whether spin–orbit coupling has inverted the bands."], "caution": "The crystal's structure or ground state is in some doubt; see the notes after the results.", "structure": {"cell": {"a": 6.117, "c": 12.268}, "sites": [["Hg", "4a", 0, 0, 0], ["Cd", "4b", 0, 0, 0.5], ["Se", "8d", 0.2531, 0.25, 0.125]], "relaxed_in": "r²SCAN+rVV10", "starting_structure": "a calculated one from the Alexandria database"}, "ground_state": {"method": "r²SCAN+rVV10", "program": "dft", "energy_above_hull_meV_per_atom": 17, "magnetic_order": "none"}, "notes_on_the_results": {"notes": ["The hybrid's run starts from a semilocal one with whole bands filled, and that did not reach self-consistency, as can happen where it has no gap.", "The remaining notes are on the crystal's structure and ground state.", "In r²SCAN+rVV10, a gap as narrow as this crystal's is often half the real one, or less."]}, "run_times": {"this_calculation": ["HSE06 single point (8 atoms, 32 k-points): 43 s on 16 vCPUs (Intel Xeon).", "HSE06 DFPT permittivity and Born charges with their ground state, with its SCF unconverged, 2 runs (8 atoms, 32 k-points): 17 to 38 s each on 16 vCPUs (Intel Xeon).", "Together these used 26 vCPU-minutes."]}}